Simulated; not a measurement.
{"formula": "Sr4PdO6", "space_group": "R-3c", "property": "lattice thermal conductivity", "of": {"temperature_K": 300}, "method": {"name": "the phonons' Boltzmann equation with three-phonon, four-phonon and isotope scattering, and wave-like tunnelling between branches, on forces from r²SCAN", "program": "The DFT code, phono3py 4.13 and FourPhonon 1.3, with our own scripts for the force constants", "known_error": "In our test of r²SCAN near 300 K on 44 crystals that are bonded in three dimensions, it lay typically 13% above single crystals' measured values and 50% above polycrystals', and one in ten was off by a factor of 2."}, "notes": ["The crystal is taken as perfectly ordered, and any mixing of its elements on one kind of site, as in a solid solution, would usually lower the conductivity, and greatly if their masses differ widely.", "The conductivity is a mean over directions, for the perfect lattice as it is at 0 K, whether or not that survives to this temperature.", "The force constants were fitted to the forces in 64 randomly displaced supercells, with Born charges found by perturbation theory with r²SCAN.", "The strongest bonds set the cubic forces' share, which says little of a loosely held atom.", "The carriers' medians are weighted by the heat that each mode carries, and that of the free path needn't be the product of the other two. These medians follow whichever modes still carry the heat, so more scattering can raise them.", "Branches are counted from the lowest at each wavevector.", "The phonons' mesh has 375 wavevectors, and a listed mode's share of the heat is that of all its equivalent wavevectors together. The modes nearest Γ also stand for the longer waves that the mesh misses, so their shares, and those of the lowest frequencies, depend on the mesh.", "Tunnelling between branches is in the conductivity, and is left out of the shares of the heat and of the medians.", "The grains' walls are taken to scatter every phonon. The values by axis within one grain have the bulk crystal's tunnelling.", "An element's sites are numbered in the order in which the structure lists them.", "Wavevectors q are in the reciprocal axes of the conventional cell.", "The remaining notes are on the crystal's structure and ground state.", "In our tests on compounds of Rh, Ir, Pd, Pt or Au with oxygen or a halogen, the gap in r²SCAN was typically 30 to 50% narrower than HSE06's, which may itself be too wide."], "values": {"conductivity_W_per_m_K": 3.8, "conductivity_by_axis_W_per_m_K": {"a": 3.4, "b": 3.4, "c": 4.5}, "isotopically_pure_conductivity_W_per_m_K": 3.8, "conductivity_in_100_nm_grains_W_per_m_K": 2.9, "conductivity_by_axis_within_one_100_nm_grain_W_per_m_K": {"a": 2.6, "b": 2.6, "c": 3.5}, "frequency_below_which_heat_is_carried_in_100_nm_grains_cm-1": {"50%": 80, "90%": 219}, "percent_of_heat_by_the_lowest_three_branches_in_100_nm_grains": 54, "lattice_thermal_diffusivity_mm2_per_s": 1.6, "isochoric_heat_capacity_MJ_per_m3_K": 2.36, "heat_carriers": {"median_free_path_nm": 20, "median_speed_km_per_s": 2.8, "median_lifetime_ps": 6.4, "percent_of_heat_capacity_that_carries_half_the_heat": 1.0}, "frequency_below_which_heat_is_carried_cm-1": {"50%": 66, "90%": 190}, "percent_of_heat_by_frequency_cm-1": {"0 to 50": 36, "50 to 100": 36, "100 to 150": 13, "150 to 200": 6, "200 to 250": 4, "250 to 300": 1, "over 300": 4}, "percent_of_heat_by_branch": {"1": 19, "2": 22, "3": 22, "4": 5, "5": 4, "6": 1, "7 to 66": 27}, "modes_that_carry_the_most_heat": [{"branch": 3, "at": "q = (1/5, 0, 0)", "equivalent_wavevectors": 6, "frequency_cm-1": 43, "speed_km_per_s": 5.3, "lifetime_ps": 18, "percent_of_heat": 6.1}, {"branch": 1, "at": "q = (1/5, 0, 0)", "equivalent_wavevectors": 6, "frequency_cm-1": 23, "speed_km_per_s": 2.9, "lifetime_ps": 38, "percent_of_heat": 3.9}, {"branch": 3, "at": "q = (0, 0, 1/5)", "equivalent_wavevectors": 2, "frequency_cm-1": 34, "speed_km_per_s": 6.0, "lifetime_ps": 38, "percent_of_heat": 3.9}, {"branch": 3, "at": "q = (1/5, 0, 1/5)", "equivalent_wavevectors": 6, "frequency_cm-1": 54, "speed_km_per_s": 5.3, "lifetime_ps": 10, "percent_of_heat": 2.8}, {"branch": 3, "at": "q = (0, 1/5, 1/5)", "equivalent_wavevectors": 6, "frequency_cm-1": 52, "speed_km_per_s": 5.2, "lifetime_ps": 10, "percent_of_heat": 2.6}, {"branch": 2, "at": "q = (1/5, 0, 0)", "equivalent_wavevectors": 6, "frequency_cm-1": 25, "speed_km_per_s": 3.1, "lifetime_ps": 22, "percent_of_heat": 2.5}, {"branch": 2, "at": "q = (0, 1/5, 1/5)", "equivalent_wavevectors": 6, "frequency_cm-1": 32, "speed_km_per_s": 3.2, "lifetime_ps": 25, "percent_of_heat": 2.4}, {"branch": 2, "at": "q = (1/5, 0, 1/5)", "equivalent_wavevectors": 6, "frequency_cm-1": 31, "speed_km_per_s": 3.1, "lifetime_ps": 24, "percent_of_heat": 2.3}], "heat_capacity_weighted_anharmonic_linewidth_percent_of_frequency": 1.9, "cubic_forces_at_classical_thermal_displacements_percent_of_harmonic": 16, "four_phonon_percent_of_heat_carrying_phonons_scattering": 6, "tunnelling_percent_of_conductivity": 10}, "structure": {"cell": {"a": 9.724, "c": 11.901}, "sites": [["Sr", "6a", 0, 0, 0.25], ["Sr", "18e", 0.3696, 0, 0.25], ["Pd", "6b", 0, 0, 0], ["O", "36f", 0.0271, 0.1848, 0.4004]], "relaxed_in": "r²SCAN", "starting_structure": "a calculated one from the Materials Project"}, "ground_state": {"method": "r²SCAN", "program": "dft", "energy_above_hull_meV_per_atom": 0, "magnetic_order": "none"}, "notes_on_the_results": {"notes": ["The conductivity would be 6% higher without four-phonon scattering, and unchanged in the relaxation-time approximation.", "Our own correction for the longest sound waves, which phono3py's mesh samples poorly, gives 12% of the conductivity.", "Tunnelling isn't calculated again for the mean values without four-phonon scattering, with one isotope of each element and in grains, but is held at 0.39 W/(m K).", "By the fitted force constants, the lowest optical mode at Γ is 81 cm⁻¹, with 87% of its kinetic energy on Sr (60% on Sr1 and 27% on Sr2) and 13% on O; and the lowest mode of the waves that double the cell, at q = (1/2, 0, 1/2), is 62 cm⁻¹, moving the atoms mostly perpendicular to c, with 79% of its kinetic energy on Sr (52% on Sr2 and 27% on Sr1) and 12% on O.", "A separate calculation of its harmonic spectrum, by frozen waves, found no imaginary mode at its own wavevectors."]}, "run_times": {"this_property": ["Drawing of randomly displaced supercells: 3 s on 4 vCPUs (AMD EPYC).", "r²SCAN single point, 66 runs: from 9 s (66 atoms, 4 k-points) to 42 s (110 atoms, 2×2×2 k-mesh) on 16 vCPUs (AMD EPYC), summing to 20 min.", "r²SCAN single point, 2 runs (88 atoms, 2 k-points): 28 to 30 s each on 4 vCPUs (AMD EPYC).", "r²SCAN DFPT permittivity and Born charges with their ground state (22 atoms, 54 k-points, further k-points of its own for the field's response): 17 s on 16 vCPUs (AMD EPYC).", "phono3py and FourPhonon, phonon Boltzmann transport with three-phonon scattering and randomly sampled four-phonon processes, after a fit of force constants to given forces (22 atoms, 375 three-phonon q-points): 5.2 min on 16 vCPUs (AMD EPYC).", "Together these used 6.9 vCPU-hours."]}}